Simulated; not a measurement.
{"formula": "ScPtCuSn", "space_group": "F-43m", "property": "band gap", "method": {"name": "HSE06, without phonons or spin–orbit coupling", "program": "dft", "known_error": "In our tests HSE06 closed several narrow gaps, of up to 0.3 eV, and an optical one of 0.75 eV. A zero can also be false where the real crystal has a lower symmetry."}, "values": {"band_gap_eV": 0.0, "band_gap_with_spin_orbit_eV": null}, "structure": {"cell": {"a": 6.476}, "sites": [["Sc", "4a", 0, 0, 0], ["Pt", "4c", 0.25, 0.25, 0.25], ["Cu", "4d", 0.75, 0.75, 0.75], ["Sn", "4b", 0.5, 0.5, 0.5]], "relaxed_in": "r²SCAN", "starting_structure": "a calculated one from the Open Quantum Materials Database"}, "ground_state": {"method": "r²SCAN", "program": "dft", "energy_above_hull_meV_per_atom": 128, "band_gap_eV": 0.0, "band_gap_with_spin_orbit_eV": 0.0, "magnetic_order": "none"}, "notes_on_the_results": {"notes": ["HSE06 with spin–orbit coupling wasn't run, since so plain a metal would have no gap with it either."]}, "run_times": {"this_property": ["HSE06 single point with band energies (4 atoms, 6×6×6 k-mesh, bands at 2 k-points): 11 s on 16 vCPUs (AMD EPYC)."]}}